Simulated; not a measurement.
{"formula": "SrLa2S2F4", "space_group": "I4/mmm", "property": "point defect", "of": {"defect": "F vacancy"}, "method": {"name": "DD-RSH-CAM supercell at one k-point, with the atoms held where r²SCAN left them after a search in PBEsol, and corrected for its size", "program": "VASP 6.6.1, with our DFT code for the band gap and the permittivities, and pydefect 0.10.1 for the correction", "known_error": "Seven anion vacancies' levels were 0.2 eV from measured ones on average."}, "notes": ["Charges from +1 to −1 were calculated, in a supercell of 81 atoms whose images lie 12.2 Å apart. There, at one mean-value k-point, away from Γ, VASP relaxed five defect structures with PBEsol, and then, with r²SCAN, the best at each charge that the defect held. A relaxation stops, often at its first step in the second functional, once it is predicted to gain under 4 meV more in the first or 8 meV in the second, and that gain is counted. One that runs out of steps may have up to 50 meV left. The size correction (after Kumagai and Oba) uses a static permittivity of 11.3 to 14.9 by axis.", "A shallow level's depth isn't the hybrid's own, since the model takes its mass and permittivity from the study in r²SCAN. In our tests on seven alkali halides, DD-RSH-CAM's gap was within 0.45 eV of the measured one in five, and 0.8 and 1.3 eV too wide in the two fluorides. So this gap may be too wide, and levels may lie nearer one edge or both than is given.", "The remaining notes are on the crystal's structure and ground state.", "The gap in r²SCAN is typically 20 to 30% too narrow, by our tests."], "caution": "Some of these results are doubtful; see the notes after them.", "structure": {"cell": {"a": 4.062, "c": 19.747}, "sites": [["Sr", "2a", 0, 0, 0], ["La", "4e", 0, 0, 0.345], ["S", "4e", 0, 0, 0.1966], ["F", "8g", 0, 0.5, 0.0726]], "relaxed_in": "r²SCAN", "starting_structure": "a calculated one, made by putting other elements into a structure from the Materials Project or the Crystallography Open Database and relaxing it with the learned potential PET-OMat"}, "values": {"host_band_gap_eV": 3.54, "stable_charges": [1, 0], "transition_levels": [{"charges": "+1/0", "above_valence_band_eV": 3.5, "below_conduction_band_eV": 0.04, "kind": "shallow donor"}]}, "ground_state": {"method": "r²SCAN", "program": "our DFT code", "energy_above_hull_meV_per_atom": 1, "magnetic_order": "none"}, "notes_on_the_results": {"notes": ["VASP then ran DD-RSH-CAM on two of the defect's structures and on the perfect cell, with the atoms held. Those are the states that were stable in r²SCAN or might become so, and the hybrid hasn't tested any other charge. The valence-band top is the perfect cell's highest level, moved by r²SCAN's step from its k-point to the true top, and the gap of 3.5 eV is DD-RSH-CAM's by our DFT code. DD-RSH-CAM's share of exact exchange falls from 100% at short range to 24% at long range, which is the inverse of the crystal's electronic permittivity, and is half way between at 0.4 Å.", "As the Fermi level rises through the gap, the defect's charge goes from +1 to 0. (+1/0) is shallow: no deeper state of its electron was found, and a hydrogen-like model with a calculated band mass of 0.58 free-electron masses binds it by roughly 0.042 eV. No negative state was found to be stable in the gap.", "Counting from the valence-band top, the study from r²SCAN's energies, in HSE06's gap of 2.7 eV, has (+1/0) shallow, about 0.042 eV from the conduction-band bottom by a hydrogen-like model.", "At a charge of +1, its 2 nearest Sr (at first 2.49 Å away) move about 0.1 Å outwards, its 2 nearest La (at first 2.60 Å away) move about 0.15 Å outwards, and its 5 nearest F (at first 2.87 Å away) move about 0.2 Å inwards.", "In DD-RSH-CAM some of the charge is in a band at a charge of 0, so that state is left out.", "Much of the conduction-band bottom lies on La, whose 4f levels r²SCAN misplaces, so the defect's levels are less sure than usual.", "These further numbers aren't settled. A state at a charge of 0 isn't counted, since some of the charge is in a band. If it is counted, then by DD-RSH-CAM's own states, at +1 and 0, (+1/0) lies 0.24 eV below the conduction-band bottom. The energy of so spread an electron depends on the cell. At its one k-point, the perfect crystal's lowest empty level lies 0.44 eV above the conduction-band bottom, and the electron gains up to 0.37 eV by exchange with itself."]}, "run_times": {"this_property": ["Our DFT code, r²SCAN DFPT permittivity and Born charges with their ground state (9 atoms, 100 k-points, further k-points of its own for the field's response): 11 s on 16 vCPUs (AMD EPYC).", "Our DFT code, RPA@r²SCAN dielectric matrix at one q-point with its ground state (9 atoms, 9 k-points, 679 empty bands, 150 eV screening cutoff): 14 s on 16 vCPUs (Intel Xeon).", "Our DFT code, DD-RSH-CAM single point (9 atoms, 64 k-points): 7.1 min on 16 vCPUs (Intel Xeon).", "Our DFT code, DD-RSH-CAM's screened stand-in single point with band energies (9 atoms, 64 k-points, bands at 1 k-point): 6.8 min on 16 vCPUs (Intel Xeon).", "Our DFT code, r²SCAN single point (9 atoms, 64 k-points): 6 s on 4 vCPUs (Intel Xeon).", "Our DFT code, HSE06 single point with band energies (9 atoms, 64 k-points, bands at 1 k-point): 9.2 min on 16 vCPUs (Intel Xeon).", "Our DFT code, r²SCAN single point with band energies (9 atoms, 147 k-points, bands at 4 k-points): 8 s on 4 vCPUs (Intel Xeon).", "Our DFT code, r²SCAN DFPT Γ-point phonons, permittivity and Born charges with their ground state (9 atoms, 100 k-points, further k-points of its own for the field's response): 20 s on 16 vCPUs (AMD EPYC).", "pydefect, finite-size charge corrections, 5 runs: 2 to 3 s each on 4 vCPUs, summing to 12 s.", "Its runs, timed or not, include those on the perfect crystal, and the semilocal search for the defect's structures."]}}